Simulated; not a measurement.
{"formula": "Ca2ZnBi2", "space_group": "Ibam", "property": "Bader charges", "method": {"name": "r²SCAN+rVV10, with Bader's analysis of the density", "program": "our DFT code", "known_error": "In our tests on over 100 crystals, our DFT code's and VASP's mean charges of an element differed by 0.01 e in the median, and by about 0.3 e at most, in perchlorates, where our DFT code's match a calculation with all the electrons."}, "notes": ["A Bader charge is not an oxidation state: in a salt it's usually smaller, and in an alloy it also counts how the atoms share the space.", "Our own script averages the atoms' charges, and gives any maximum of the density on a bond between two like atoms of a non-metal or metalloid to those atoms.", "Electrons between the atoms, as in an electride, count as an atom's unless the density has a maximum there.", "The values leave out spin–orbit coupling."], "values": {"mean_charges_e": {"Ca": 1.4, "Zn": 0.01, "Bi": -1.41}, "mean_basin_volumes_Å3": {"Ca": 15.8, "Zn": 17.7, "Bi": 49.0}}, "structure": {"cell": {"a": 6.747, "b": 13.212, "c": 6.609}, "sites": [["Ca", "8j", 0.2071, 0.3681, 0], ["Zn", "4a", 0, 0, 0.25], ["Bi", "8j", 0.2276, 0.1245, 0]], "relaxed_in": "r²SCAN+rVV10", "starting_structure": "a guess, made by putting other elements into another crystal's structure, and relaxing or resizing it with learned potentials"}, "ground_state": {"method": "r²SCAN+rVV10", "program": "our DFT code", "energy_above_hull_meV_per_atom": 21, "magnetic_order": "none"}, "notes_on_the_results": {"notes": ["The remaining notes are on the crystal's structure and ground state.", "Another structure of this formula, one from OQMD in space group Cmc2_1, lies 13 meV per atom below the crystal.", "Spin–orbit coupling takes the ground state's density of states at the Fermi level from 0.07 to 0.10 per eV per atom."]}, "run_times": {"this_property": ["Our DFT code, r²SCAN+rVV10 single point with Bader charges (10 atoms, 320 k-points): 12 s on 16 vCPUs (AMD EPYC)."]}}